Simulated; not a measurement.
{"formula": "ZrW3Fe8", "space_group": "P3m1", "property": "relaxed structure and formation energy", "method": {"name": "r²SCAN", "program": "dft", "known_error": "On magnetic metals in our tests, it missed measured formation enthalpies by 0.08 eV per atom and volumes by 2% on average. Its competing phases and elements may have used any of our builds. Put on one zero, their energies agreed within 0.13 meV per atom in nine of ten, but about one magnetic run in fifty ended in another state."}, "notes": ["A learned potential took the relaxation's first steps, and DFT finished it. No distortion of lower symmetry was looked for, except any that an order of spins or orbitals brings, so the crystal may be unstable against one.", "The values with spin–orbit coupling rest on a further run, with no atom moved and the spins started along c. All the others leave it out.", "The hull is built from a list of measured and predicted phases of these elements, in the same method. Most of those were relaxed by a learned potential and then loosely by DFT, which in a few left the potential's cell as it was.", "In our tests the cohesive energies of 22 transition metals missed by 0.4 eV per atom on average, and a compound carries its elements' errors in proportion.", "The states at the Fermi level are averaged over about 0.1 eV.", "A label such as W1 counts that element's sites, in the structure's order.", "The formation energy is relative to ω-Zr (lower in r²SCAN than its usual form), bcc W and ferromagnetic bcc Fe.", "Our list of phases has no other structure of this formula, so none was compared.", "r²SCAN puts the magnetic metals Cr, Fe and Co too low in energy beside many of their compounds, so one that has been made can seem unstable, most of all where that element is among its competing phases. In our tests, the formation energies of CoSb, Co₂P, Zr₂Co, HfCo₂, FeGe, FeSi and Cr₃Si lay about 0.1 to 0.2 eV per atom above measured ones, but those of Pt's alloys with Cr or Fe (CrPt₃, FePt, FePt₃ and Fe₃Pt) lay about as far below.", "r²SCAN can give a metal moments that are too large, or that the real one lacks, and can choose the wrong order."], "values": {"formation_energy_eV_per_atom": 0.092, "energy_above_hull_meV_per_atom": 149, "cohesive_energy_eV_per_atom": 5.48, "band_gap_eV": 0.0, "states_at_fermi_level_per_eV_per_atom": 0.88, "unenhanced_sommerfeld_coefficient_mJ_per_K2_per_mol_of_atoms": 2.06, "density_g_per_cm3": 11.26, "volume_Å3_per_atom": 13.39, "magnetic_order": "ferromagnetic", "kind_of_order_is_decided_in_this_method": true, "net_moment_μB_per_formula_unit": 19.78, "formation_energy_with_spin_orbit_eV_per_atom": 0.097, "band_gap_with_spin_orbit_eV": 0.0, "states_at_fermi_level_with_spin_orbit_per_eV_per_atom": 0.86, "dimensions_of_bonding": 3, "is_polar": true, "nearest_neighbours_Å": {"Fe–Fe": 2.38, "W–Fe": 2.7, "Zr–Fe": 2.84}, "neighbours": {"Zr": "12 Fe (3 at 2.84 and 9 at 2.85 Å) and 4 W (3 at 3.00 and 1 at 3.09 Å)", "W1": "12 Fe (3 at 2.70, 3 at 2.82 and 6 at 2.89 Å), 3 W at 2.92 Å and 1 Zr at 3.09 Å", "W2": "12 Fe (3 at 2.78 and 9 at 2.84 Å) and 4 W (1 at 2.89 and 3 at 2.92 Å)", "W3": "12 Fe (6 at 2.80, 3 at 2.86 and 3 at 2.94 Å), 1 W at 2.89 Å and 3 Zr at 3.00 Å", "Fe1": "6 Fe (3 at 2.41 and 3 at 2.42 Å) and 6 W (3 at 2.82 and 3 at 2.84 Å) [icosahedron]", "Fe2": "6 Fe (3 at 2.44 and 3 at 2.47 Å), 3 Zr at 2.84 Å and 3 W at 2.86 Å [icosahedron]", "Fe3": "6 Fe at 2.38 to 2.47 Å, 4 W (1 at 2.78, 2 at 2.89 and 1 at 2.94 Å) and 2 Zr at 2.85 Å [icosahedron]", "Fe4": "6 Fe at 2.39 to 2.45 Å, 5 W (1 at 2.70, 2 at 2.80 and 2 at 2.84 Å) and 1 Zr at 2.85 Å [icosahedron]"}, "lowest_mixture_of_other_formulas": [{"formula": "ZrFe5", "space_group": "F-43m", "share_of_atoms": 0.5, "formation_energy_eV_per_atom": -0.113, "structure_is_by_analogy": true}, {"formula": "Fe", "share_of_atoms": 0.25}, {"formula": "W", "share_of_atoms": 0.25}], "energy_above_that_mixture_meV_per_atom": 149}, "structure": {"cell": {"a": 4.844, "c": 7.91}, "sites": [["Zr", "1a", 0, 0, 0], ["W", "1a", 0, 0, 0.3907], ["W", "1b", "1/3", "2/3", 0.4971], ["W", "1b", "1/3", "2/3", 0.8621], ["Fe", "1c", "2/3", "1/3", 0.4366], ["Fe", "1c", "2/3", "1/3", 0.9352], ["Fe", "3d", 0.4972, 0.5028, 0.1909], ["Fe", "3d", 0.8354, 0.1646, 0.6843]], "relaxed_in": "r²SCAN", "before_relaxation": {"source": "a calculated one from the Alexandria database", "space_group": "P3m1", "cell": {"a": 4.746, "c": 7.863}, "sites": [["Zr", "1a", 0, 0, 0], ["W", "1a", 0, 0, 0.38], ["W", "1b", "1/3", "2/3", 0.4924], ["W", "1b", "1/3", "2/3", 0.8453], ["Fe", "1c", "2/3", "1/3", 0.4345], ["Fe", "1c", "2/3", "1/3", 0.9331], ["Fe", "3d", 0.4967, 0.5033, 0.1871], ["Fe", "3d", 0.8352, 0.1648, 0.6815]]}}, "run_times": {"relaxation_and_ground_state": ["The learned potential PET-OMat, first guess at the structure, which DFT may not use (12 atoms): 10 s on 4 vCPUs (Intel Xeon).", "r²SCAN single point, 11 runs (12 atoms): from 20 s (243 k-points, light settings) to 70 s (288 k-points, spin-polarised, light settings) on 4 vCPUs (Intel Xeon), summing to 8.2 min.", "r²SCAN single point, 15 runs (spin-polarised): from 14 s (12 atoms, 243 k-points, light settings) to 87 s (24 atoms, 144 k-points, light settings) on 16 vCPUs, summing to 7.8 min.", "r²SCAN relaxation, 4 runs (spin-polarised): from 18 s (24 atoms, 144 k-points, 7 steps) to 39 s (12 atoms, 288 k-points, 6 steps) on 16 vCPUs, summing to 1.9 min.", "r²SCAN single point with band energies (12 atoms, 800 k-points, bands at 190 k-points, spin-polarised): 61 s on 16 vCPUs (Intel Xeon).", "r²SCAN single point with density of states (12 atoms, 144 k-points, 1,152-point k-mesh for the density of states, spin-polarised): 22 s on 16 vCPUs (AMD EPYC).", "r²SCAN+SOC single point with density of states (12 atoms, 144 k-points, 1,152-point k-mesh for the density of states): 42 s on 16 vCPUs (AMD EPYC).", "Together these used 3.7 vCPU-hours."]}}